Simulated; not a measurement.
{"formula": "PtGeS", "space_group": "P2_13", "property": "spin–orbit splittings at the band edges", "method": {"name": "r²SCAN with spin–orbit coupling", "program": "dft", "known_error": "In our tests on 11 semiconductors with no atom heavier than tellurium, r²SCAN's split-off energies were typically 5% under the measured ones (in Carrier and Wei, arXiv:cond-mat/0403409), while its gaps are usually too narrow, and its spin splittings have had only one test against measurement (Sakano et al., arXiv:1205.3005)."}, "notes": ["The bands, and so the gap, were made self-consistent with spin–orbit coupling, with no atom moved.", "Coordinates of k are in the reciprocal axes of the conventional cell.", "The remaining notes are on the crystal's structure and ground state.", "The gap in r²SCAN is typically 20 to 30% too narrow, by our tests."], "structure": {"cell": {"a": 5.901}, "sites": [["Pt", "4a", 0.2508, 0.2508, 0.2508], ["Ge", "4a", 0.8636, 0.8636, 0.8636], ["S", "4a", 0.6357, 0.6357, 0.6357]], "relaxed_in": "r²SCAN", "starting_structure": "a guess, made by putting other elements into another crystal's structure, and relaxing or resizing it with learned potentials"}, "values": {"r²SCAN_gap_without_the_coupling_eV": 1.21, "r²SCAN_gap_with_the_coupling_eV": 1.2, "valence_top_at": "near k = (0.4, 0.36, 0)", "conduction_bottom_at": "near k = (0.21, 0, 0)", "valence_spin_splitting_meV": 120, "conduction_spin_splitting_meV": 9}, "ground_state": {"method": "r²SCAN", "program": "dft", "energy_above_hull_meV_per_atom": 18, "magnetic_order": "none"}, "notes_on_the_results": {"notes": ["Without the coupling, neither edge is a threefold level that lies clear of the other bands, so no split-off energy is given.", "Spins at the valence edge: the band's two branches lie 121 meV apart. The edge lies 0.182 Å⁻¹ from M, where time reversal makes them meet, and 296 meV higher than the band there. That is more than the splitting, so the edge has been moved by something else, and no linear coefficient describes it.", "Spins at the conduction edge: the band's two branches lie 8.6 meV apart. The edge is a valley away from the k-points at which time reversal makes them meet, so it has no linear coefficient.", "The remaining notes are on the crystal's structure and ground state.", "The crystal lies 18 meV per atom above another structure of this formula, one from the Materials Project in space group Pca2_1."]}, "run_times": {"this_property": ["r²SCAN+SOC single point with band energies (12 atoms, 54 k-points, with a search for the band edges over many further k-points): 39 s on 16 vCPUs (AMD EPYC)."]}}